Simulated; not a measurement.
{"formula": "CoMn2Ti3(PO4)6", "space_group": "P1", "property": "effective masses", "method": {"name": "r²SCAN+U without spin–orbit coupling or phonons, as the bare bands' conductivity masses, averaged over each edge's carriers at 300 K", "program": "The DFT code and BoltzTraP2 26.3.1"}, "notes": ["A carrier's mass is the harmonic mean over directions.", "The distance to the next band is the least at one k-point, among the states within 0.1 eV of the edge.", "A density-of-states mass is that of one band with both spins which would hold as many carriers.", "The moments are held in their order, which a real crystal may have lost at 300 K. Another order, even of nearly the same energy, can halve or double a heavy mass.", "Values are capped at 50 mₑ. A heavier mass is only rough, and the interpolation's noise can make it far too light.", "These masses can depend strongly on the U, and with the same U two codes differed by a quarter in one of our tests. Real carriers in such a crystal may hop as small polarons, which are left out.", "Coordinates of k are in the reciprocal axes of the conventional cell.", "The remaining notes are on the crystal's structure and ground state.", "In our tests on oxides, the gap in r²SCAN with a U missed measured ones by 0.5 eV on average, and was about as often too wide as too narrow.", "r²SCAN+U can choose the wrong magnetic order, or give one to a crystal that really has none.", "With a U, an order of the d orbitals can distort a crystal far more than it really does."], "caution": "Some of these results are doubtful; see the notes after them.", "structure": {"cell": {"a": 8.558, "b": 8.567, "c": 8.568, "alpha": 60.12, "beta": 60.09, "gamma": 60.16}, "sites": [["Co", "1a", 0, 0, 0], ["Mn", "1a", 0.3574, 0.3594, 0.3607], ["Mn", "1a", 0.8583, 0.8627, 0.8634], ["Ti", "1a", 0.2085, 0.2116, 0.2126], ["Ti", "1a", 0.5018, 0.5045, 0.5061], ["Ti", "1a", 0.712, 0.7155, 0.7156], ["P", "1a", 0.1021, 0.4021, 0.8142], ["P", "1a", 0.3155, 0.9027, 0.6051], ["P", "1a", 0.3983, 0.8123, 0.1072], ["P", "1a", 0.602, 0.3188, 0.9036], ["P", "1a", 0.8094, 0.1062, 0.402], ["P", "1a", 0.9005, 0.6043, 0.3196], ["O", "1a", 0.0515, 0.247, 0.8384], ["O", "1a", 0.096, 0.4428, 0.3018], ["O", "1a", 0.127, 0.901, 0.7656], ["O", "1a", 0.1633, 0.3555, 0.9799], ["O", "1a", 0.243, 0.8351, 0.0578], ["O", "1a", 0.2646, 0.4378, 0.619], ["O", "1a", 0.2977, 0.0982, 0.4438], ["O", "1a", 0.3513, 0.9787, 0.1678], ["O", "1a", 0.377, 0.7486, 0.5244], ["O", "1a", 0.4352, 0.6173, 0.2691], ["O", "1a", 0.4407, 0.2998, 0.0994], ["O", "1a", 0.4779, 0.861, 0.6662], ["O", "1a", 0.5207, 0.3803, 0.7498], ["O", "1a", 0.5918, 0.807, 0.9407], ["O", "1a", 0.6139, 0.2679, 0.4396], ["O", "1a", 0.6621, 0.4818, 0.8619], ["O", "1a", 0.7459, 0.5239, 0.3809], ["O", "1a", 0.7632, 0.1313, 0.9008], ["O", "1a", 0.8031, 0.9401, 0.5958], ["O", "1a", 0.8335, 0.0578, 0.2458], ["O", "1a", 0.8583, 0.6654, 0.482], ["O", "1a", 0.8995, 0.7647, 0.1312], ["O", "1a", 0.9366, 0.596, 0.8075], ["O", "1a", 0.9753, 0.1671, 0.3563]], "relaxed_in": "r²SCAN+U (U = 2.3 eV on Co, 1.7 eV on Mn and 1.4 eV on Ti)", "starting_structure": "a calculated one from the Materials Project"}, "values": {"electron_mass_mₑ": 41, "electron_masses_by_direction_mₑ": {"at 2° from [111]": 23, "at 22° from the normal to the ac plane": "over 50", "at 7° from [10−1]": "over 50"}, "electron_density_of_states_mass_mₑ": 14, "effective_density_of_conduction_states_at_300_K_per_cm3": 1.3e+21, "conduction_bottom_at": "Γ", "distance_to_the_next_conduction_band_of_its_spin_eV": 0.09, "distance_to_the_conduction_bottom_of_the_other_spin_eV": 0.0, "hole_mass_mₑ": "over 50", "hole_masses_by_direction_mₑ": {"at 14° from c": "over 50", "at 14° from the normal to the bc plane": "over 50", "at 17° from the normal to the ac plane": "over 50"}, "hole_density_of_states_mass_mₑ": 15, "effective_density_of_valence_states_at_300_K_per_cm3": 1.4e+21, "valence_top_at": "near k = (0.73, 0.4, 0.33)", "distance_to_the_next_valence_band_of_its_spin_eV": 0.22, "distance_to_the_valence_top_of_the_other_spin_eV": 0.66}, "ground_state": {"method": "r²SCAN+U", "program": "dft", "energy_above_hull_meV_per_atom": 15, "magnetic_order": "ferromagnetic", "kind_of_order_is_decided_in_this_method": false}, "notes_on_the_results": {"notes": ["Electrons, whose edge lies at Γ: 22.9 mₑ at 2° from [111], 67 at 22° from the normal to the ac plane and 73 at 7° from [10−1], with a harmonic mean of 41.4. Their density-of-states mass, that of one band with both spins which would hold as many carriers as all their valleys do, is 13.9 mₑ. At the edge's own wavevector, the next band of its spin lies 0.17 eV higher. Among the states within 0.1 eV of the edge, that vertical distance falls to about 0.09 eV. The other spin's edge lies at about the same level.", "Holes, whose edge lies at a point near k = (0.73, 0.4, 0.33): 150 mₑ at 14° from c, 170 at 14° from the normal to the bc plane and 430 at 17° from the normal to the ac plane, with a harmonic mean of 200. Their density-of-states mass, that of one band with both spins which would hold as many carriers as all their valleys do, is 14.8 mₑ. At the edge's own wavevector, the next band of its spin lies 0.24 eV lower. Among the states within 0.1 eV of the edge, that vertical distance falls to about 0.22 eV. The other spin's edge lies about 0.66 eV lower.", "The remaining notes are on the crystal's structure and ground state.", "The crystal's structure is within 0.1 Å of space group R3.", "The crystal's relaxation began in space group R3 with 36 atoms in the primitive cell, and didn't keep that symmetry.", "The magnetic order is undecided, since the lowest states are too close to rank with confidence."], "on_the_method": {"known_error": "We have no test on magnets or on bands as narrow as its electrons' and holes', whose masses depend strongly on the functional and the U, and whose real carriers often hop as small polarons."}}, "run_times": {"this_property": ["r²SCAN+U single point with band energies, 7 runs (36 atoms, 120 k-points, spin-polarised): from 94 s (bands at 1 k-point) to 4.9 min (bands at 160 k-points) on 16 vCPUs, summing to 25 min.", "BoltzTraP2, band interpolation and Boltzmann transport (36 atoms, 16 bands, 158 irreducible k-points): 6 s on 4 vCPUs (AMD EPYC).", "Together these used 6.8 vCPU-hours."]}}